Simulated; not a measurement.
{"formula": "LiAlGe", "space_group": "F-43m", "property": "lattice thermal conductivity", "of": {"temperature_K": 300}, "method": {"name": "the phonons' Boltzmann equation with three-phonon, four-phonon and isotope scattering, and wave-like tunnelling between branches, on forces from r²SCAN", "program": "The DFT code, phono3py 4.13 and FourPhonon 1.3, with our own scripts for the force constants", "known_error": "In our test of r²SCAN near 300 K on 44 crystals that are bonded in three dimensions, it lay typically 13% above single crystals' measured values and 50% above polycrystals', and one in ten was off by a factor of 2."}, "notes": ["The conductivity is a mean over directions, for the perfect lattice as it is at 0 K, whether or not that survives to this temperature.", "The force constants were fitted to the forces in 78 randomly displaced supercells, with Born charges found by perturbation theory with r²SCAN.", "The strongest bonds set the cubic forces' share, which says little of a loosely held atom.", "The carriers' medians are weighted by the heat that each mode carries, and that of the free path needn't be the product of the other two. These medians follow whichever modes still carry the heat, so more scattering can raise them.", "Branches are counted from the lowest at each wavevector.", "The phonons' mesh has 4,913 wavevectors, and a listed mode's share of the heat is that of all its equivalent wavevectors together. The modes nearest Γ also stand for the longer waves that the mesh misses, so their shares, and those of the lowest frequencies, depend on the mesh.", "Tunnelling between branches is in the conductivity, and is left out of the shares of the heat and of the medians.", "The grains' walls are taken to scatter every phonon.", "The crystal is taken as perfectly ordered, and any mixing of its elements on one kind of site, as in a solid solution, would usually lower the conductivity, and greatly if their masses differ widely.", "Wavevectors q are in the reciprocal axes of the conventional cell."], "caution": "The crystal's structure or ground state is in some doubt; see the notes after the results.", "values": {"conductivity_W_per_m_K": 18, "isotopically_pure_conductivity_W_per_m_K": 19, "conductivity_in_100_nm_grains_W_per_m_K": 8.9, "frequency_below_which_heat_is_carried_in_100_nm_grains_cm-1": {"50%": 108, "90%": 258}, "percent_of_heat_by_the_lowest_three_branches_in_100_nm_grains": 88, "lattice_thermal_diffusivity_mm2_per_s": 8.9, "isochoric_heat_capacity_MJ_per_m3_K": 2.04, "heat_carriers": {"median_free_path_nm": 150, "median_speed_km_per_s": 3.6, "median_lifetime_ps": 31, "percent_of_heat_capacity_that_carries_half_the_heat": 0.73}, "frequency_below_which_heat_is_carried_cm-1": {"50%": 67, "90%": 147}, "percent_of_heat_by_frequency_cm-1": {"0 to 50": 37, "50 to 100": 31, "100 to 150": 22, "150 to 200": 3, "200 to 250": 0, "250 to 300": 4, "over 300": 1}, "percent_of_heat_by_branch": {"1": 28, "2": 35, "3": 31, "4": 2, "5": 2, "6": 2, "7 to 9": 1}, "modes_that_carry_the_most_heat": [{"branch": 3, "at": "q = (1/17, 1/17, 1/17)", "equivalent_wavevectors": 8, "frequency_cm-1": 37, "speed_km_per_s": 6.5, "lifetime_ps": 170, "percent_of_heat": 9.1}, {"branch": 2, "at": "q = (2/17, 2/17, 0)", "equivalent_wavevectors": 12, "frequency_cm-1": 39, "speed_km_per_s": 4.1, "lifetime_ps": 160, "percent_of_heat": 4.1}, {"branch": 2, "at": "q = (3/17, 1/17, 1/17)", "equivalent_wavevectors": 24, "frequency_cm-1": 44, "speed_km_per_s": 3.9, "lifetime_ps": 99, "percent_of_heat": 4.1}, {"branch": 1, "at": "q = (3/17, 1/17, 1/17)", "equivalent_wavevectors": 24, "frequency_cm-1": 44, "speed_km_per_s": 3.6, "lifetime_ps": 110, "percent_of_heat": 3.9}, {"branch": 3, "at": "q = (2/17, 0, 0)", "equivalent_wavevectors": 6, "frequency_cm-1": 41, "speed_km_per_s": 6.1, "lifetime_ps": 110, "percent_of_heat": 3.5}, {"branch": 3, "at": "q = (3/17, 1/17, 1/17)", "equivalent_wavevectors": 24, "frequency_cm-1": 68, "speed_km_per_s": 5.9, "lifetime_ps": 34, "percent_of_heat": 3.2}, {"branch": 2, "at": "q = (1/17, 1/17, 1/17)", "equivalent_wavevectors": 8, "frequency_cm-1": 23, "speed_km_per_s": 3.9, "lifetime_ps": 150, "percent_of_heat": 2.8}, {"branch": 1, "at": "q = (1/17, 1/17, 1/17)", "equivalent_wavevectors": 8, "frequency_cm-1": 23, "speed_km_per_s": 3.9, "lifetime_ps": 150, "percent_of_heat": 2.8}], "heat_capacity_weighted_anharmonic_linewidth_percent_of_frequency": 0.87, "cubic_forces_at_classical_thermal_displacements_percent_of_harmonic": 19, "four_phonon_percent_of_heat_carrying_phonons_scattering": 4, "tunnelling_percent_of_conductivity": 1}, "structure": {"cell": {"a": 5.968}, "sites": [["Li", "4a", 0, 0, 0], ["Al", "4b", 0.5, 0.5, 0.5], ["Ge", "4c", 0.25, 0.25, 0.25]], "relaxed_in": "r²SCAN", "starting_structure": "a measured one from the Crystallography Open Database"}, "ground_state": {"method": "r²SCAN", "program": "dft", "energy_above_hull_meV_per_atom": 0, "magnetic_order": "none"}, "notes_on_the_results": {"notes": ["The conductivity would be 5% higher without four-phonon scattering, and 1% lower in the relaxation-time approximation.", "Our own correction for the longest sound waves, which phono3py's mesh samples poorly, gives 12% of the conductivity.", "By the fitted force constants, the lowest optical mode at Γ is 298 cm⁻¹, with 56% of its kinetic energy on Al, 32% on Ge and 12% on Li; and the lowest mode of the waves that double the cell, at L, is 94 cm⁻¹, moving the atoms mostly across the wavevector, with 76% of its kinetic energy on Ge and 19% on Al. A mode can be low because its atoms are heavy, so these shares needn't show which atom is held most loosely.", "A separate calculation of its harmonic spectrum, by frozen waves, found no imaginary mode at its own wavevectors.", "The remaining notes are on the crystal's structure and ground state.", "Learned potentials relaxed some other structures of this formula and put them higher, and DFT didn't calculate them, so one may still be lower.", "In r²SCAN, a gap as narrow as this crystal's is often half the real one, or less."]}, "run_times": {"this_property": ["Drawing of randomly displaced supercells: 1 s on 4 vCPUs (Intel Xeon).", "r²SCAN single point, 78 runs: from 5 s (27 atoms, 36 k-points) to 25 s (30 atoms, 80 k-points) on 16 vCPUs (AMD EPYC), summing to 12 min.", "r²SCAN single point, 4 runs (18 atoms, 48 k-points): 12 to 15 s each on 4 vCPUs (AMD EPYC), summing to 54 s.", "r²SCAN DFPT permittivity and Born charges with their ground state (3 atoms, 7×7×7 k-mesh, 10×10×10 k-mesh for the density and further k-points of its own for the field's response): 22 s on 4 vCPUs (AMD EPYC).", "phono3py and FourPhonon, phonon Boltzmann transport with three-phonon scattering and randomly sampled four-phonon processes, after a fit of force constants to given forces (3 atoms, 4,913 three-phonon q-points): 81 s on 16 vCPUs (Intel Xeon).", "Together these used 3.7 vCPU-hours."]}}